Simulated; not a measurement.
{"material": "A free film of hexagonal (P-3m1) La2O3 with (01-11) faces, 6 layers of cations thick, in a 2×1 cell, at its crystal's own lattice, with 3 × (HCl taken up) on each face of the cell", "series": ["A free film of hexagonal (P-3m1) La2O3 with (01-11) faces, 6 layers of cations thick, in a 2×1 cell, at its crystal's own lattice, with both faces ended alike. What changes is the ending."], "method": "Plane-wave PAW DFT in VASP 6.6.1, with static nuclei and a 600 eV cutoff, on a neutral periodic film of La24O36Cl6H6 with 14 Å of vacuum and a dipole correction. It was cut from the crystal's r²SCAN+rVV10 structure (indexed on a cell of 3.927, 3.927 and 6.079 Å at 90.0°, 90.0° and 120.0°), with a face of 7.855 × 7.237 Å at 74.3°. Energies are on a 1×2 k-mesh that is shifted off Γ. Levels are on a 2×2 one with Γ, which can miss a band's edge, and so are HSE06's energies, as differences from r²SCAN+rVV10's. One-shot HSE06 is HSE06's energy and levels on r²SCAN+rVV10's orbitals, without self-consistency. There is no vibrational energy, substrate or electrode. The learned potential PET-MAD, with an electrostatic term of ours, relaxed 543 arrangements of a face on 1 cut of the crystal, with the inside held, and then 48 whole films. It also relaxed 1 start made from the forms that like films take at another thickness or strain, in a smaller cell or in a like compound. With steps from PET-MAD, r²SCAN+rVV10 relaxed 6 structures, and this is the lowest that keeps the phase. The others ended +0.00, +0.00, +0.12, +0.21 and +0.29 eV from it. No larger cell was searched, and no other phase unless this film or a like one fell into it. Its cations were cut only as they can be in the face's smallest cell. Every atom was free, with no symmetry. The other functionals' values are single points on that structure and on its crystal's. By our own marks, a film keeps its phase if at most a twentieth of its middle layers' bonds break, as few are new, and as vectors they lie within 0.35 Å of the crystal's on average. A bond that moves by over 1.2 Å counts as broken.", "known_errors": ["We have no measured energy for this sort of ending.", "The crystals' ionisation energies in HSE06, one-shot or self-consistent, against 9 from photoemission on oxides and GaN: 7% off on average (our mark is 10%), and 3 are too large in size; the changes between them are 71% off (mark 50%), and 24 of 27 go the right way. This missed our marks.", "A search with twice the effort, from another seed, found a lower form, by over 0.02 J/m², in 3 of 34 films with an ending or moved ions that keep their phase. The largest gain was 0.09 J/m², or 8% of their mean surface energy.", "The records give the forms so found, but a film with no such start may have missed as much.", "With hydrogen on the faces, the levels depend on which of several nearly tied arrangements is lowest. In 33 of our first 94 watered films with several forms, those within 0.1 eV of each other differed by over 0.5 eV in the vacuum's step, and by up to 1.9 eV, or 30% of an ionisation energy.", "In PBEsol, Quantum ESPRESSO's energies for each area differ from VASP's by 1.1% on average, in 82 of our bare films.", "On average over the 28 of our bare La2O3 films that had both, one-shot HSE06 differs from self-consistent HSE06 by 0.1% in the energy for each area, +0.13 eV (+2.4%) in the ionisation energy and +0.15 eV (+3.5%) in the gap."], "thickness_at_the_crystal's_density_nm": 1.78, "r²SCAN+rVV10_phase": "Of the 96 bonds that its middle has as cut, it has broken 0, and it has made 0 new. As vectors they lie 0.09 Å from the crystal's. The coordination there is 5.9. So it keeps its phase.", "energies": {"about": "The film's energy over that of its crystal and the gases, for the area of its two faces, so it's their mean. The cell takes up 6 HCl, as free molecules at 0 K.", "surface_energy_J_per_m2": {"r²SCAN+rVV10": -0.831, "r²SCAN": -0.862, "PBEsol": -0.804, "LDA": -0.95, "one-shot HSE06": -0.851}, "the_compound's_usual_phase": "hexagonal (P-3m1)", "the_film's_energy_over_that_phase's_crystal_and_the_gases_meV_per_cation": {"r²SCAN+rVV10": -236.5, "r²SCAN": -245.4, "PBEsol": -228.8, "LDA": -270.4, "one-shot HSE06": -242.1}, "coverage": "5.48 × (HCl taken up) per nm²", "energy_of_the_change_from_the_bare_film_eV": {"for": "each (HCl taken up)", "r²SCAN+rVV10": -2.007, "r²SCAN": -1.837, "PBEsol": -1.735, "LDA": -2.055, "one-shot HSE06": -1.735, "methods_agree_on_the_sign": "yes"}}, "r²SCAN+rVV10_stress": {"about": "The film's stress beyond its crystal's, as the mean of its two faces. It's positive where a face would shrink, and x is along the cell's first axis.", "surface_stress_N_per_m": {"xx": -0.56, "yy": -1.35, "xy": 0.07}}, "levels_eV": {"the_top's_vacuum_over_the_bottom's": {"r²SCAN+rVV10": -0.04, "r²SCAN": -0.04, "PBEsol": -0.05, "LDA": -0.04}, "about_the_edges": "Against the vacuum beside each face. The film's own edges are its last filled and first empty levels, wherever in the film they lie. The crystal's edges are those of the bulk, placed by the mean potential at the middle layers' cations, so they leave out surface states and confinement.", "the_film's_own_edges": {"r²SCAN+rVV10": {"top": {"ionisation_energy": 7.42, "electron_affinity": 3.23}, "bottom": {"ionisation_energy": 7.46, "electron_affinity": 3.27}, "gap": 4.19}, "one-shot HSE06": {"top": {"ionisation_energy": 8.12, "electron_affinity": 2.67}, "bottom": {"ionisation_energy": 8.16, "electron_affinity": 2.71}, "gap": 5.45}}, "the_crystal's_edges": {"r²SCAN+rVV10": {"top": {"ionisation_energy": 7.47, "electron_affinity": 3.22}, "bottom": {"ionisation_energy": 7.51, "electron_affinity": 3.26}, "gap": 4.25}, "one-shot HSE06": {"top": {"ionisation_energy": 8.18, "electron_affinity": 2.68}, "bottom": {"ionisation_energy": 8.23, "electron_affinity": 2.73}, "gap": 5.5}}, "change_in_the_crystal's_ionisation_energy_from_the_bare_film_as_the_faces'_mean": {"r²SCAN+rVV10": 2.23, "one-shot HSE06": 2.23, "methods_agree_on_the_sign": "yes"}}, "r²SCAN+rVV10_structure": {"about": "Coordinations are Hoppe's effective ones, with their weighted bond lengths. An anion's charge is Bader's, with its hydrogens'. A face's anions are those down to 1.2 Å under its outer layer of cations.", "space_group_within_0.05_A": "P1", "its_cut_leaves_two_like_faces": true, "the_crystal": {"coordination": 6.0, "bond_A": 2.45, "bader_charge_e": 2.08, "anions": ["4 O on 4 cations at 2.38 Å, -1.36 e", "2 O on 6 cations at 2.71 Å, -1.43 e"]}, "layers_of_cations_from_the_top": {"coordination": [6.3, 6.0, 5.9, 5.9, 6.0, 6.3], "bond_A": [2.549, 2.448, 2.451, 2.45, 2.448, 2.548], "bader_charge_e": [2.09, 2.09, 2.08, 2.08, 2.09, 2.09]}, "spacings_between_them_A": [3.02, 3.018, 2.954, 3.019, 3.017], "their_changes_from_the_crystal's_percent": [1.8, 1.7, -0.5, 1.7, 1.6], "each_face's_anions_and_any_foreign_ones_inside": {"top": ["2 Cl on 2 cations at 2.93 Å, -0.73 e", "1 Cl on 3 cations at 2.92 Å, -0.73 e", "1 O on 3 cations at 2.24 Å, -1.30 e", "2 O on 4 cations at 2.40 Å, -1.36 e", "1 O on 5 cations at 2.59 Å, -1.39 e", "1 OH on 5 cations at 2.74 Å, -0.80 e", "1 OH2 on 2 cations at 2.69 Å, +0.00 e"], "bottom": ["2 Cl on 2 cations at 2.92 Å, -0.73 e", "1 Cl on 3 cations at 2.93 Å, -0.73 e", "1 O on 3 cations at 2.23 Å, -1.29 e", "2 O on 4 cations at 2.40 Å, -1.36 e", "1 O on 5 cations at 2.59 Å, -1.39 e", "1 OH on 5 cations at 2.73 Å, -0.80 e", "1 OH2 on 2 cations at 2.70 Å, -0.01 e"]}, "cell_A": [[7.855, 0.0, 0.0], [1.964, 6.965, 0.0], [0.0, 0.0, 33.8]], "fractional_positions": {"H": "0.1653 0.2266 0.7936; 0.1534 0.4420 0.7875; 0.6065 0.6070 0.7421; 0.1349 0.4439 0.2577; 0.6388 0.6121 0.2128; 0.5108 0.8153 0.2064", "Cl": "0.3496 0.6032 0.7915; 0.7952 0.5767 0.7866; 0.5005 0.0427 0.7756; 0.2327 0.0087 0.2246; 0.9161 0.4672 0.2120; 0.3555 0.4564 0.2109", "O": "0.1503 0.3244 0.7735; 0.9937 0.0386 0.7436; 0.5801 0.6192 0.7136; 0.1001 0.6231 0.7108; 0.6848 0.1905 0.6985; 0.2187 0.1824 0.6945; 0.7916 0.8190 0.6609; 0.2958 0.8189 0.6586; 0.9016 0.3779 0.6393; 0.4039 0.3870 0.6346; 0.0037 0.9659 0.6046; 0.5102 0.9623 0.6043; 0.6086 0.5681 0.5723; 0.1050 0.5645 0.5717; 0.2127 0.1430 0.5429; 0.7107 0.1477 0.5413; 0.3209 0.7129 0.5176; 0.8191 0.7126 0.5172; 0.9145 0.3392 0.4834; 0.4121 0.3386 0.4830; 0.0225 0.9047 0.4592; 0.5205 0.9076 0.4579; 0.6287 0.4866 0.4290; 0.1243 0.4843 0.4280; 0.2238 0.0896 0.3962; 0.7285 0.0852 0.3960; 0.3312 0.6642 0.3661; 0.8308 0.6743 0.3607; 0.4361 0.2338 0.3414; 0.9416 0.2319 0.3405; 0.5151 0.8701 0.3056; 0.0503 0.8600 0.3025; 0.6336 0.4288 0.2899; 0.1420 0.4325 0.2866; 0.7423 0.0158 0.2581; 0.5750 0.7293 0.2265", "La": "0.8059 0.8696 0.7290; 0.2674 0.8712 0.7273; 0.3962 0.3582 0.7183; 0.9213 0.3387 0.7159; 0.0856 0.6523 0.6396; 0.5851 0.6522 0.6391; 0.7142 0.1242 0.6288; 0.2194 0.1214 0.6255; 0.3976 0.4070 0.5514; 0.8962 0.4037 0.5509; 0.0286 0.8762 0.5370; 0.5290 0.8788 0.5366; 0.2042 0.1730 0.4639; 0.7049 0.1753 0.4637; 0.8367 0.6481 0.4498; 0.3360 0.6447 0.4491; 0.5136 0.9305 0.3747; 0.0190 0.9270 0.3720; 0.1478 0.3997 0.3613; 0.6471 0.3991 0.3610; 0.8120 0.7149 0.2845; 0.3391 0.6907 0.2825; 0.4683 0.1804 0.2726; 0.9308 0.1829 0.2724"}}, "run_times": ["a crystal's r²SCAN+rVV10 relaxation in VASP, with steps from PET-MAD (5 atoms): 461 s on 8 vCPUs (AMD EPYC).", "a search of the faces with the learned potential PET-MAD, 5 runs (30 to 72 atoms): 106 to 623 s each on 16 vCPUs (AMD EPYC).", "a film's r²SCAN+rVV10 relaxation in VASP, with steps from PET-MAD (30 atoms): 1,493 s on 16 vCPUs (AMD EPYC).", "a film's r²SCAN+rVV10 relaxation in VASP, with steps from PET-MAD, 9 runs (72 atoms): 871 to 2,971 s each on 32 vCPUs (AMD EPYC, Intel Xeon).", "relaxations with the learned potential PET-MAD, 2 runs (72 atoms): 84 to 93 s each on 8 vCPUs (AMD EPYC).", "a film's single points in VASP, in r²SCAN+rVV10, r²SCAN, PBEsol and the LDA, with Bader's charges by critic2 (72 atoms): 2,203 s on 32 vCPUs (AMD EPYC).", "a film's one-shot HSE06 single point in VASP, after one in r²SCAN+rVV10 (72 atoms): 2,311 s on 32 vCPUs (Intel Xeon).", "a crystal's single points in VASP, in r²SCAN+rVV10, r²SCAN, PBEsol and the LDA, with Bader's charges by critic2, 3 runs (5 to 10 atoms): 144 to 205 s each on 8 vCPUs (AMD EPYC, Intel Xeon).", "a crystal's one-shot HSE06 single point in VASP, after one in r²SCAN+rVV10, 3 runs (5 to 10 atoms): 117 to 277 s each on 8 vCPUs (AMD EPYC).", "a film's single points in VASP, in r²SCAN+rVV10, r²SCAN, PBEsol and the LDA, with Bader's charges by critic2 (30 atoms): 619 s on 16 vCPUs (Intel Xeon).", "a film's one-shot HSE06 single point in VASP, after one in r²SCAN+rVV10 (30 atoms): 943 s on 16 vCPUs (AMD EPYC).", "a film's HSE06 single point in VASP, after one in r²SCAN+rVV10 (30 atoms): 4,496 s on 32 vCPUs (AMD EPYC).", "a crystal's HSE06 single point in VASP, after one in r²SCAN+rVV10 (5 atoms): 1,237 s on 16 vCPUs (AMD EPYC).", "a molecule's r²SCAN+rVV10 relaxation in VASP, and its single points in the other functionals (2 atoms): 239 s on 16 vCPUs (AMD EPYC)."]}